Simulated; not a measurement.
{"formula": "In2Ta3Cl9", "space_group": "C2/m", "property": "orbital make-up of the electronic states", "method": {"name": "r²SCAN+rVV10, with Löwdin's projections of the states", "program": "our DFT code", "known_error": "In our tests on 61 crystals, our DFT code and VASP agreed within 0.05 eV on a centre and 1 point on a share nine times in ten, but another choice of orbitals often changes a share by 10 to 60% of itself, and typically moves a centre by 0.1 eV, or by 0.3 for an early metal's d and 0.7 for a metal's p."}, "notes": ["Our DFT code projects the states on free atoms' orbitals, made orthogonal by Löwdin's method, and our own script averages over energy, so counts and shares are approximate.", "A shell's centre is the mean energy of the middle 80% of its filled states, over all its element's atoms, and its marks are the means around their 10% and 90% points. Its count includes its share of the bonds, so a formally empty shell has one too.", "Energies are from the valence-band top, and states are counted down to −17 eV. A shell may have gaps between its marks, so its centre is a mean and needn't be a level. Weight in a distant band can pull a mark far out, and the centre too.", "The shares of the highest filled and the lowest empty state are means over any states that are degenerate with them. Those within 0.3 eV can differ, since a flatter band nearby can outweigh that state.", "The rest of the states lies in shells that aren't named, such as most elements' outer s, or in no orbital, as between the atoms. Most metals' empty p shells aren't projected on, so their neighbours' counts and shares take in part of that weight.", "These states are calculated without spin–orbit coupling, which would split In 5p and Ta 5d.", "The remaining notes are on the crystal's structure and ground state.", "The gap of a halide in r²SCAN+rVV10 is typically 25 to 35% too narrow, by our tests.", "With spin–orbit coupling a gap in r²SCAN+rVV10 is usually too narrow, so it needn't be nearer the real one than the gap without."], "structure": {"cell": {"a": 11.067, "b": 14.834, "c": 9.483, "beta": 117.2}, "sites": [["In", "8j", 0.1007, 0.1477, 0.34], ["Ta", "4i", 0.3992, 0, 0.1345], ["Ta", "8j", 0.1274, 0.4035, 0.1417], ["Cl", "4g", 0, 0.2686, 0], ["Cl", "4i", 0.1908, 0, 0.6609], ["Cl", "4i", 0.2698, 0, 0.3022], ["Cl", "8j", 0.033, 0.3838, 0.3294], ["Cl", "8j", 0.2096, 0.2218, 0.6745], ["Cl", "8j", 0.2288, 0.1163, 0.9908]], "relaxed_in": "r²SCAN+rVV10", "starting_structure": "a calculated one from the Materials Project"}, "values": {"filled_shells": {"In 5s": {"electrons_per_atom": 1.9, "centre_eV": -3.37, "lower_mark_eV": -6.4, "upper_mark_eV": -1.5}, "In 5p": {"electrons_per_atom": 0.7, "centre_eV": null, "lower_mark_eV": null, "upper_mark_eV": -1.7}, "Ta 5d": {"electrons_per_atom": 3.5, "centre_eV": -3.35, "lower_mark_eV": -6.6, "upper_mark_eV": -1.1}, "Cl 3p": {"electrons_per_atom": 5.3, "centre_eV": -4.85, "lower_mark_eV": -6.6, "upper_mark_eV": -2.9}}, "shares_within_0.3_eV_of_the_valence_band_top_percent": {"Ta 5d": 60, "Cl 3p": 31, "In 5p": 3, "In 5s": 2, "the rest": 4}, "shares_within_0.3_eV_of_the_conduction_band_bottom_percent": {"Ta 5d": 75, "Cl 3p": 15, "In 5p": 5, "the rest": 4}, "shares_of_the_highest_filled_state_percent": {"Ta 5d": 59, "Cl 3p": 34, "In 5s": 3, "the rest": 3}, "shares_of_the_lowest_empty_state_percent": {"Ta 5d": 66, "Cl 3p": 15, "In 5p": 12, "the rest": 7}}, "ground_state": {"method": "r²SCAN+rVV10", "program": "our DFT code", "energy_above_hull_meV_per_atom": 0, "magnetic_order": "none"}, "notes_on_the_results": {"notes": ["Part of In 5p lies far down, among the s bands, which pull its lower mark down to −15.3 eV, and can pull its centre too, which comes out at −5.43 eV, so neither is given as a value."]}, "run_times": {"this_property": ["Our DFT code, r²SCAN+rVV10 single point with density of states (28 atoms, 3×3×3 k-mesh, 7×7×7 k-mesh for the density of states): 2.0 min on 16 vCPUs (AMD EPYC)."]}}